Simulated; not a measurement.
{"formula": "Sr10O(PO4)6", "space_group": "P3", "property": "effective masses", "method": {"name": "r²SCAN without spin–orbit coupling or phonons, as the bare bands' conductivity masses, averaged over each edge's carriers at 300 K", "program": "The DFT code and BoltzTraP2 26.3.1", "known_error": "We have no test on bands as narrow as its holes', whose masses depend strongly on the functional, and whose real carriers often hop as small polarons, while in our tests the electrons' masses of 12 semiconductors were 8% off HSE06's."}, "notes": ["A carrier's mass is the harmonic mean over directions.", "The distance to the next band is the least at one k-point, among the states within 0.1 eV of the edge.", "A density-of-states mass gives the effective density of states at 300 K, and can lie under the conductivity mass where a band isn't parabolic.", "Values are capped at 50 mₑ. A heavier mass is only rough, and the interpolation's noise can make it far too light.", "The remaining notes are on the crystal's structure and ground state.", "The gap in r²SCAN is typically 20 to 30% too narrow, by our tests."], "values": {"electron_mass_mₑ": 1.0, "electron_masses_by_direction_mₑ": {"in the ab plane": 1.1, "along c": 0.85}, "electron_density_of_states_mass_mₑ": 0.94, "effective_density_of_conduction_states_at_300_K_per_cm3": 2.3e+19, "conduction_bottom_at": "Γ", "distance_to_the_next_conduction_band_eV": 1.81, "hole_mass_mₑ": 37, "hole_masses_by_direction_mₑ": {"in the ab plane": 24, "along c": "over 50"}, "hole_density_of_states_mass_mₑ": 22, "effective_density_of_valence_states_at_300_K_per_cm3": 2.5e+21, "valence_top_at": "Γ", "distance_to_the_next_valence_band_eV": 0.0}, "structure": {"cell": {"a": 9.744, "c": 7.264}, "sites": [["Sr", "1a", 0, 0, 0], ["Sr", "1a", 0, 0, 0.4913], ["Sr", "1b", "1/3", "2/3", 0.0292], ["Sr", "1b", "1/3", "2/3", 0.5213], ["Sr", "3d", 0.4107, 0.3492, 0.7672], ["Sr", "3d", 0.4299, 0.1086, 0.2547], ["P", "3d", 0.027, 0.3039, 0.7613], ["P", "3d", 0.0727, 0.7083, 0.2644], ["O", "1c", "2/3", "1/3", 0.164], ["O", "3d", 0.038, 0.611, 0.0851], ["O", "3d", 0.0954, 0.8799, 0.7281], ["O", "3d", 0.1448, 0.4837, 0.7727], ["O", "3d", 0.1833, 0.1831, 0.254], ["O", "3d", 0.1952, 0.4496, 0.2867], ["O", "3d", 0.3054, 0.0687, 0.94], ["O", "3d", 0.3649, 0.0951, 0.6074], ["O", "3d", 0.4063, 0.4075, 0.4288]], "relaxed_in": "r²SCAN", "starting_structure": "a calculated one from the Materials Project"}, "ground_state": {"method": "r²SCAN", "program": "dft", "energy_above_hull_meV_per_atom": 14, "magnetic_order": "none"}, "notes_on_the_results": {"notes": ["Holes, whose edge lies at Γ: 24.5 mₑ in the ab plane and over 7400 along c, with a harmonic mean of 36.8. Their density-of-states mass, with all bands and valleys, is 21.8 mₑ. Two bands meet at the edge, to within 5 meV."]}, "run_times": {"this_property": ["r²SCAN single point with band energies, 5 runs (41 atoms, 18 k-points): from 16 s (bands at 20 k-points) to 4.0 min (bands at 320 k-points) on 16 vCPUs (AMD EPYC), summing to 9.6 min.", "r²SCAN single point with band energies (41 atoms, 18 k-points, bands at 1 k-point): 31 s on 4 vCPUs (AMD EPYC).", "BoltzTraP2, band interpolation and Boltzmann transport (41 atoms, 4 bands, 196 irreducible k-points): 3 s on 4 vCPUs (AMD EPYC).", "Together these used 2.6 vCPU-hours."]}}